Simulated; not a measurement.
{"formula": "CaAs2O6", "space_group": "P-31m", "property": "point defect", "of": {"defect": "C on O's site"}, "method": {"name": "HSE06 supercell at one k-point, with the atoms held where r²SCAN left them after a search in PBEsol, and corrected for its size", "program": "VASP 6.6.1, with our DFT code for the band gap and the permittivities, and pydefect 0.10.1 for the correction", "known_error": "Only two deep acceptors' levels were checked, which were 0.06 and 0.13 eV deeper than measured."}, "notes": ["Charges from +4 to −2 were calculated, in a supercell of 72 atoms whose images lie 9.7 Å apart. There, at one mean-value k-point, away from Γ, VASP relaxed 22 defect structures with PBEsol, and then, with r²SCAN, the best at each charge that the defect held. A relaxation stops, often at its first step in the second functional, once it is predicted to gain under 4 meV more in the first or 8 meV in the second, and that gain is counted. One that runs out of steps may have up to 50 meV left. The size correction (after Kumagai and Oba) uses a static permittivity of 7.0 to 11.1 by axis.", "The remaining notes are on the crystal's structure and ground state.", "The gap in r²SCAN is typically 20 to 30% too narrow, by our tests."], "caution": "Some of these results are doubtful; see the notes after them.", "values": {"host_band_gap_eV": 5.71, "stable_charges": null, "transition_levels": [{"charges": "+4/+2", "above_valence_band_eV": 2.41, "below_conduction_band_eV": 3.3}, {"charges": "+2/+1", "above_valence_band_eV": 2.98, "below_conduction_band_eV": 2.73}, {"charges": "+1/0", "above_valence_band_eV": 3.13, "below_conduction_band_eV": 2.58}, {"charges": "0/-1", "above_valence_band_eV": 4.26, "below_conduction_band_eV": 1.45}, {"charges": "-1/-2", "above_valence_band_eV": null, "below_conduction_band_eV": null}]}, "structure": {"cell": {"a": 4.841, "c": 5.098}, "sites": [["Ca", "1a", 0, 0, 0], ["As", "2d", "1/3", "2/3", 0.5], ["O", "6k", 0.3769, 0, 0.2981]], "relaxed_in": "r²SCAN", "starting_structure": "a calculated one from the Materials Project"}, "ground_state": {"method": "r²SCAN", "program": "our DFT code", "energy_above_hull_meV_per_atom": 0, "magnetic_order": "none"}, "notes_on_the_results": {"notes": ["VASP then ran HSE06 on seven of the defect's structures and on the perfect cell, with the atoms held. Those are the states that were stable in r²SCAN or might become so, and the hybrid hasn't tested any other charge. The valence-band top is the perfect cell's highest level, moved by r²SCAN's step from its k-point to the true top, and the gap of 5.7 eV is HSE06's by our DFT code.", "The study in r²SCAN has these doubts. At a charge of −2, but for the move of the conduction-band bottom to HSE06's, electrons are bound hardly more deeply than in the perfect crystal, if at all, and may lie on the host. So that charge isn't counted. Whether a charge more negative than −1 is stable isn't known, since that turns on an energy that this method can't give. The hybrid ran only on its structures, so a level beside a charge of −2 isn't settled here either.", "As the Fermi level rises through the gap, the defect's charge seems to go from +4 to +2, then +1, then 0, then −1, then −2. (+4/+2) lies 2.41 eV above the valence-band top and 3.30 eV below the conduction-band bottom. It takes more than one electron at once (negative U), and there the charge +3 lies 0.49 eV higher. (+2/+1) lies 2.98 eV above the valence-band top and 2.73 eV below the conduction-band bottom. (+1/0) lies 3.13 eV above the valence-band top and 2.58 eV below the conduction-band bottom. (0/−1) lies 4.26 eV above the valence-band top and 1.45 eV below the conduction-band bottom. (−1/−2) isn't settled, and came out 5.42 eV above the valence-band top and 0.29 eV below the conduction-band bottom.", "Counting from the valence-band top, the study from r²SCAN's energies, in the same gap, has (+4/+2) at 2.35 eV; (+2/+1) at 2.81 eV; (+1/0) at 2.94 eV; (0/−1) at 4.21 eV; (−1/−2) at 5.42 eV. Not all of that study's levels are settled.", "At a charge of −2, it has 2 As at 1.83 Å and 1 Ca at 2.36 Å, where O had 2 As at 1.84 Å and 1 Ca at 2.37 Å. At a charge of −1, with one unpaired electron and 77% of the atoms' spin on one C, it has 2 As at 1.89 Å and 1 Ca at 2.40 Å, where O had 2 As at 1.84 Å and 1 Ca at 2.37 Å. At a charge of 0, it has 1 O at 1.21 Å and 2 As at 2.01 Å, where O had 2 As at 1.84 Å and 1 Ca at 2.37 Å (of which 1 Ca is now 4.79 Å away), and lies 2.4 Å off the site, and one O atom has moved 1.2 Å away from the defect's site. At a charge of +1, with one unpaired electron and 62% of the atoms' spin on one C and one O, it has 1 O at 1.23 Å and 2 As at 1.92 Å, where O had 2 As at 1.84 Å and 1 Ca at 2.37 Å (of which 1 Ca is now 4.58 Å away), and lies 2.2 Å off the site, and one O atom has moved 1.0 Å away from the defect's site. At a charge of +2, it has 1 O at 1.20 Å and 2 As at 1.92 Å, where O had 2 As at 1.84 Å and 1 Ca at 2.37 Å (of which 1 Ca is now 4.32 Å away), and lies 1.9 Å off the site, and one O atom has moved 0.8 Å away from the defect's site.", "At a charge of +4, HSE06 leaves a force of 1.3 eV/Å, net of any in the perfect cell, on an atom, so that state might gain up to some tenths of an eV by relaxing.", "That near the conduction-band bottom, and at so high a charge, (−1/−2) may not lie in the gap at all, given the error of the correction for the cell's size.", "No charge more positive than +4 was calculated, though it may reach one, so a level may be missing. At a charge of 0 and +1 it has moved so far that it is really an interstitial beside a vacancy. Only the nearest neighbours are listed, so longer bonds may be left out.", "The charge +1 is stable by only 0.07 eV, which is within this method's error, so it may not be stable at all. HSE06 often makes so wide a gap too narrow, by a few tenths of an eV or, in the widest, by over 2 eV, so levels may lie further from one edge or both than is given, and one just inside the true gap may be missed."]}, "run_times": {"this_property": ["Our DFT code, r²SCAN single point (9 atoms, 5×5×5 k-mesh): 6 s on 4 vCPUs (AMD EPYC).", "Our DFT code, HSE06 single point with band energies (9 atoms, 4×4×4 k-mesh, bands at 4 k-points): 21 s on 16 vCPUs (AMD EPYC).", "Our DFT code, r²SCAN single point with band energies (9 atoms, 6×6×6 k-mesh, bands at 4 k-points): 7 s on 4 vCPUs (AMD EPYC).", "Our DFT code, r²SCAN DFPT Γ-point phonons, permittivity and Born charges with their ground state (9 atoms, 5×5×5 k-mesh, further k-points of its own for the field's response): 11 s on 16 vCPUs (AMD EPYC).", "pydefect, finite-size charge corrections, 30 runs: 2 to 4 s each on 4 vCPUs, summing to 80 s.", "Its runs, timed or not, include those on the perfect crystal, and the semilocal search for the defect's structures."]}}